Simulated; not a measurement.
{"formula": "Sr2CuO2Br", "space_group": "R-3m", "property": "point defect", "of": {"defect": "Ce on Sr's site"}, "method": {"name": "DD-RSH-CAM supercell at one k-point, with the atoms held where r²SCAN left them after a search in PBEsol, and corrected for its size", "program": "VASP 6.6.1, with our DFT code for the band gap and the permittivities, and pydefect 0.10.1 for the correction", "known_error": "Levels of a 4f shell weren't checked against measurement, but in r²SCAN Eu's lay 1.1 and 2.9 eV nearer the valence band, in two crystals, than an empirical model of spectra puts them."}, "notes": ["Each charge's spin was chosen at a k-point that splits degenerate levels, and in PBEsol unless another came close there, so a higher one may be the true one. Only the nearest neighbours are listed, so longer bonds may be left out.", "The remaining notes are on the crystal's structure and ground state.", "r²SCAN puts Cu's and Ag's filled d levels too high, so such a compound's gap is typically 0.8 to 1.5 eV too narrow, and can close."], "caution": "Some of these results are doubtful; see the notes after them.", "structure": {"cell": {"a": 4.043, "c": 28.322}, "sites": [["Sr", "6c", 0, 0, 0.2475], ["Cu", "3a", 0, 0, 0], ["O", "6c", 0, 0, 0.0633], ["Br", "3b", 0, 0, 0.5]], "relaxed_in": "r²SCAN", "starting_structure": "a measured one from the Crystallography Open Database"}, "values": {"host_band_gap_eV": 5.52, "stable_charges": [2, 1, 0], "further_charges_may_be_stable": true, "transition_levels": [{"charges": "+2/+1", "above_valence_band_eV": 0.8, "below_conduction_band_eV": 4.71}, {"charges": "+1/0", "above_valence_band_eV": 4.42, "below_conduction_band_eV": 1.1}]}, "ground_state": {"method": "r²SCAN", "program": "our DFT code", "energy_above_hull_meV_per_atom": 0, "magnetic_order": "none"}, "notes_on_the_results": {"notes": ["Charges from +2 to −4 were calculated, in a supercell of 48 atoms whose images lie 10.7 Å apart. There, at one mean-value k-point, away from Γ, VASP relaxed 33 defect structures with PBEsol, and then, with r²SCAN, the best at each charge that the defect held. A relaxation stops, often at its first step in the second functional, once it is predicted to gain under 4 meV more in the first or 8 meV in the second, and that gain is counted. One that runs out of steps may have up to 50 meV left. The size correction (after Kumagai and Oba) uses a static permittivity of 7.4.", "VASP then ran DD-RSH-CAM on seven of the defect's structures and on the perfect cell, with the atoms held. Those are the states that were stable in r²SCAN or might become so, with any other spin that lay lowest in PBEsol but that neither of the two could hold, and the hybrid hasn't tested any other charge. The valence-band top is the perfect cell's highest level, moved by r²SCAN's step from its k-point to the true top, and the gap of 5.5 eV is DD-RSH-CAM's by our DFT code. DD-RSH-CAM's share of exact exchange falls from 100% at short range to 28% at long range, which is the inverse of the crystal's electronic permittivity, and is half way between at 0.4 Å. In our tests DD-RSH-CAM gives Cu₂O its measured gap, but makes those of CuCl, CuBr and CuI 0.5 to 0.8 eV too wide.", "A charge of −1, −2 or −3 isn't counted, since its last carriers may belong to the host, and stay near the defect only in so small a cell. But it may be a real state of the defect.", "As the Fermi level rises through the gap, the defect's charge seems to go from +2 to +1, then 0, then −1, then −2, then −3. (+2/+1) lies 0.80 eV above the valence-band top and 4.71 eV below the conduction-band bottom. (+1/0) lies 4.42 eV above the valence-band top and 1.10 eV below the conduction-band bottom. (0/−1) isn't settled, and came out 5.09 eV above the valence-band top and 0.43 eV below the conduction-band bottom. (−1/−2) isn't settled, and came out 5.47 eV above the valence-band top and 0.05 eV below the conduction-band bottom. (−2/−3) isn't settled, and came out 5.49 eV above the valence-band top and 0.03 eV below the conduction-band bottom.", "Counting from the valence-band top, the study from r²SCAN's energies, in HSE06's gap of 4.2 eV, has (+2/+1) at 1.06 eV; (+1/0) at 3.38 eV. That puts (+2/+1) 3.12 eV and (+1/0) 0.80 eV below HSE06's conduction-band bottom.", "At a charge of +2, it has 3 O at 2.14 Å and 3 Br at 3.13 Å, where Sr had 3 O at 2.42 Å and 3 Br at 3.27 Å. At a charge of +1, with one unpaired electron and 82% of the atoms' spin on one Ce, it has 3 O at 2.26 Å and 3 Br at 3.22 Å, where Sr had 3 O at 2.42 Å and 3 Br at 3.27 Å. At a charge of 0, with two unpaired electrons and 53% of the atoms' spin on one Ce, it has 3 O at 2.29 Å and 3 Br at 3.36 Å, where Sr had 3 O at 2.42 Å and 3 Br at 3.27 Å. At a charge of −1, with three unpaired electrons and 38% of the atoms' spin on one Ce, it has 3 O at 2.27 to 2.30 Å and 3 Br at 3.43 to 3.46 Å, where Sr had 3 O at 2.42 Å and 3 Br at 3.27 Å, and lies 0.3 Å off the site. At a charge of −2, with four unpaired electrons and 34% of the atoms' spin on one Ce, it has 3 O at 2.30 Å, where Sr had 3 O at 2.42 Å and 3 Br at 3.27 Å (of which 3 Br are now 3.53 to 3.57 Å away), and lies 0.4 Å off the site.", "At a charge of +2, DD-RSH-CAM leaves a force of 1.6 eV/Å, net of any in the perfect cell, on an atom, so that state might gain up to some tenths of an eV by relaxing.", "Where Ce has a partly filled d or f shell, its levels are less sure, since its structures and spins come from semilocal functionals, and a hybrid too can misplace such a shell. Spin–orbit coupling is left out, though it is strong in the f shell of Ce. That near the conduction-band bottom, and at so high a charge, (−1/−2) and (−2/−3) may not lie in the gap at all, given the error of the correction for the cell's size."]}, "run_times": {"this_property": ["Our DFT code, r²SCAN DFPT permittivity and Born charges with their ground state (6 atoms, 121 k-points, further k-points of its own for the field's response): 17 s on 4 vCPUs (AMD EPYC).", "Our DFT code, RPA@r²SCAN dielectric matrix at one q-point with its ground state (6 atoms, 4 k-points, 1,200 empty bands, 150 eV screening cutoff): 11 s on 16 vCPUs (Intel Xeon).", "Our DFT code, DD-RSH-CAM single point (6 atoms, 100 k-points): 28 s on 16 vCPUs (Intel Xeon).", "Our DFT code, DD-RSH-CAM's screened stand-in single point with band energies (6 atoms, 100 k-points, bands at 1 k-point): 69 s on 16 vCPUs (Intel Xeon).", "Our DFT code, r²SCAN single point (6 atoms, 100 k-points): 4 s on 4 vCPUs (AMD EPYC).", "Our DFT code, HSE06 single point with band energies (6 atoms, 100 k-points, bands at 1 k-point): 21 s on 16 vCPUs (AMD EPYC).", "Our DFT code, r²SCAN single point with band energies (6 atoms, 144 k-points, bands at 4 k-points): 4 s on 4 vCPUs (AMD EPYC).", "Our DFT code, r²SCAN DFPT Γ-point phonons, permittivity and Born charges with their ground state (6 atoms, 121 k-points, further k-points of its own for the field's response): 15 s on 16 vCPUs (AMD EPYC).", "pydefect, finite-size charge corrections, 42 runs: 2 to 3 s each on 4 vCPUs, summing to 91 s.", "Its runs, timed or not, include those on the perfect crystal, and the semilocal search for the defect's structures."]}}